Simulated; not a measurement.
{"property": "core-level binding energies and their shifts (XPS)", "surface": "amorphous HfO₂ with 6.7 OH per nm²", "species": "What this step leaves on the surface.", "step": "Later ligand exchange, on amorphous HfO₂ with 6.7 OH per nm²: first HfCl₄ binds at O–H and loses Cl as HCl; and in this step the grafted group loses Cl as HCl to another O–H", "equation": "O–H* + O–HfCl₃* → (O)₂HfCl₂* + HCl", "notation": "A star marks what is bound to the surface. The atoms before a grafted atom count the surface's hydrogens that its ligands have taken, and it may be bonded to more.", "molecules": ["HfCl₄, hafnium tetrachloride", "HCl, hydrogen chloride"], "structure_from": "r²SCAN+rVV10 in our DFT code relaxed it, after a search with a learned potential. In that functional the step's energy is +0.97 eV, where a negative one is downhill. That doesn't show that the step occurs, and the product may have lower forms.", "series": ["Core levels after a step on several surfaces: first HfCl₄ binds at X–H and loses Cl as HCl; and in this step the grafted group loses Cl as HCl to another X–H, changing the surface", "Core levels after a step on amorphous HfO₂ with 6.7 OH per nm²: first MCl₄ binds at O–H and loses Cl as HCl; and in this step the grafted group loses Cl as HCl to another O–H, changing the central atom M", "Core levels after a step on amorphous HfO₂ with 6.7 OH per nm²: first HfL₄ binds at O–H and loses L as HL; and in this step the grafted group loses L as HL to another O–H, changing the ligand L", "Core levels after a step on amorphous HfO₂ with 6.7 OH per nm²: HfCl₄ loses one Cl after another, the first as it arrives from the gas, changing the number of ligands already lost"], "slab": "The slab was cut from a glass that the learned potential PET-MAD-S 1.6 quenched from the melt, and that r²SCAN+rVV10 relaxed to zero stress. Its lower part is held, and carries three split water molecules. That potential placed the water, and annealed the slab, and r²SCAN+rVV10 then chose among several forms. Here its cell has 63 O, 29 Hf, 12 H and 2 Cl in all, on 1.19 nm², which makes 0.84 of the added species per nm². This is one patch of 1.2 nm² of one glass, whose sites differ from each other and from other patches'.", "definition": "A binding energy is the energy that takes one electron out of that atom's core shell, with the other electrons relaxed and the nuclei held, as in the main line of an X-ray photoelectron spectrum (XPS). It counts from the clean face's vacuum level, with the substrate's own lines held where they are on the clean face, as spectra are aligned in practice. A measured spectrum counts from the sample's Fermi level, and so lies several eV lower, so it's the distances between the lines here, the substrate's included, that compare with one. A shift is this line less the other, so that a positive one is a higher binding energy. Its initial-state part is the change in the depth of the shell's Kohn–Sham level without a hole, and its final-state part is the rest, which is negative where the hole is better screened. Satellites, multiplets and vibrations are left out.", "method": "Plane-wave PAW DFT in VASP 6.6.1, in r²SCAN, HSE06 and PBEsol, all on that one structure, with a cutoff of 450 eV, real-space projectors, Gaussian smearing of 0.05 eV, the Γ point, and the Coulomb kernel cut off across the vacuum. The PAW files are O, Hf_sv_GW, H and Cl_GW. Each energy is the difference of two self-consistent total energies, with and without the hole (ΔSCF). The hole is spherical and has no spin, and the rest of the core is frozen. The runs have no spin. The electron leaves the slab. Our own classical correction turns the thin slab, with a hole in every cell, into a thick solid with one hole. It treats the hole as a charge in a layered dielectric (after Komsa and Pasquarello, Phys. Rev. Lett. 110, 095505, 2013), whose permittivity is the slab's own answer to a field in r²SCAN. With a hole the bands' fillings are held, with few or no empty bands, so VASP's warnings of too few bands and of their order are expected. The energy is minimised until a step gains under 3 meV, or for at most 16 steps (twice, if those still gain over 30), in PBEsol from the ground state's orbitals, and then in each other functional from the last one's. That aims at the state which grows out of the ground state, though where the hole pulls an empty level down, electrons can drift into it. Charges are Bader's, from critic2, and count the hole's own. They're only a rough guide to a shift, since a hole makes its atom's basin swell, and the border between two atoms of one element moves easily. So a species' gain of Bader electrons overstates what the hole draws from the slab, most of all where its atom is bonded to the surface. A bond here is a distance within about 0.4 Å of the sum of two covalent radii.", "scale": "The calculation gives only differences, so each functional is made to match one measured line of each element, which no shift depends on: Hf 4f7/2 at 14.2 eV from the Fermi level in hafnium (as given by the X-Ray Data Booklet), with HSE06 made to match r²SCAN on HfCl4 gas instead; Cl 2p3/2 at 207.39 eV in HCl gas (as given by Beach, 1985); O 1s at 539.9 eV in H2O gas (as given by Ozaki et al., 2016). ", "known_errors": "Our lab check was on OH, water and small molecules on oxides, half of them on TiO₂. r²SCAN missed 14 measured shifts between two lines of one element in one sample by 0.30 eV on average, or 11% of their mean size (HSE06 by 0.31 eV and PBEsol by 0.29 eV), and by 1.1 at most, and had the right sign in 14 of the 14 of 0.2 eV or more. It missed 4 distances between lines of unlike elements by 0.34 eV on average, or 0.16% (HSE06 by 0.26 eV and PBEsol by 0.53 eV), and by 0.5 at most. That met our own marks. It had no case like this one, with such a species on this sort of substrate, so these values' errors may be larger. A transition metal's own line in a compound is less sure: r²SCAN missed 6 measured shifts of Ti, Cr, Fe and Co between gases by 0.45 eV on average, or 18% (HSE06 by 0.30 eV). The scale of Hf is set in a metallic crystal, and carries over to other materials less well. On such scales r²SCAN's binding energies of gases were off from measurements by -0.1 to +0.1 eV for Sn, -1.2 to -0.3 eV for Ti, -1.1 to -0.3 eV for Cr, +0.3 to +0.4 eV for Fe and +0.2 to +0.9 eV for Co (at most 0.3%), and no other element was tested. A distance between such a line and another element's has that error too, and shifts between like compounds should be surer. On the molecules by which we chose the PAW files, r²SCAN's shifts differed on average from those of all-electron PySCF, whose whole core relaxes, by 0.04 eV for Hf (2%; 3 molecules; 0.25 eV in the final-state part alone), 0.09 eV for Cl (3%; 7 molecules; 0.03 eV in the final-state part alone) and 0.03 eV for O (2%; 8 molecules; 0.05 eV in the final-state part alone). In tests on a few insulators and semiconductors, a line moved by 0.03 eV on average and 0.16 at most with the holes twice as far apart, at the same coverage (21 holes, in PBEsol); by 0.03 eV on average and 0.10 at most with a thicker slab (9 holes, in PBEsol); by 0.01 eV on average and 0.08 at most with a finer k-mesh (15 holes, in PBEsol); by 0.03 eV on average and 0.13 at most with a cutoff of 600 eV and exact projectors (9 holes, in r²SCAN). Between our thin slabs of one compound, the distance of the substrate's own lines from each other varies by up to about 0.4 eV (0.7 in SrTiO₃). No shift of a surface species from a free molecule was checked against measurements, and such a one also has the error of the face's vacuum level. The lines are for this coverage, and include the field of the species in the other cells. In three PBEsol tests outside metals, a quarter of the coverage moved a line by 0.14 to 0.37 eV, or 14 to 27% of the species' change to the vacuum level. A line also depends on its structure: bonds 0.02 Å shorter moved one molecule's Hf 4f by 0.22 eV.", "not_calculated": "The lines of 1 further sort of atom in or beside the species.", "substrate": {"about": "Its own lines are of a hole on one atom near the clean slab's middle, which is only 6 Å under its outermost atoms, moved by their initial-state shifts to the mean of that element's atoms there.", "binding_energy_eV": {"Hf 4f7/2": {"r²SCAN": 20.53, "HSE06": 20.5, "PBEsol": 20.19}, "O 1s": {"r²SCAN": 534.35, "HSE06": 534.35, "PBEsol": 534.51}}, "standard_deviation_of_those_atoms'_levels_in_r²SCAN_eV": {"Hf": 0.2, "O": 0.3}, "electronic_permittivity_in_the_slab's_middle_in_r²SCAN": 4.3, "change_of_the_vacuum_level_from_the_clean_face's_in_r²SCAN_eV": 0.97}, "lines": [{"line": "Hf 4f7/2", "atom": "Hf1", "which_is": "Hf in Cl2Hf, bonded to 2 Cl, and to 4 O of the surface", "atoms_like_it_with_itself": 1, "bond_lengths_ang": {"Cl": [2.42, 2.57], "surface O": [1.94, 2.07, 2.12, 2.24]}, "height_over_the_clean_face's_outermost_heavy_atom_ang": -0.9, "binding_energy_eV": {"r²SCAN": 21.02, "HSE06": 21.02, "PBEsol": 20.64}, "shifts": [{"from": "the substrate's own line", "eV": {"r²SCAN": 0.5, "HSE06": 0.52, "PBEsol": 0.45}, "initial-state_part_in_r²SCAN_eV": 0.26, "final-state_part_in_r²SCAN_eV": 0.24}, {"from": "free HfCl4's Hf bonded to 4 Cl", "eV": {"r²SCAN": -3.25, "HSE06": -3.25, "PBEsol": -3.24}, "initial-state_part_in_r²SCAN_eV": -2.22, "final-state_part_in_r²SCAN_eV": -1.03}], "in_r²SCAN": {"bader_charge_without_and_with_the_hole_e": [2.53, 2.63], "species'_gain_of_bader_electrons_with_the_hole": 0.61, "correction_for_the_hole's_images_already_included_eV": 2.69}}, {"line": "Cl 2p3/2", "atom": "Cl2", "which_is": "Cl in Cl2Hf, bonded to Hf, and to Hf of the surface", "atoms_like_it_with_itself": 1, "bond_lengths_ang": {"Hf": [2.57], "surface Hf": [2.71]}, "height_over_the_clean_face's_outermost_heavy_atom_ang": -0.6, "binding_energy_eV": {"r²SCAN": 203.15, "HSE06": 203.19, "PBEsol": 203.16}, "shifts": [{"from": "free HfCl4's Cl bonded to Hf", "eV": {"r²SCAN": -2.98, "HSE06": -2.96, "PBEsol": -2.98}, "initial-state_part_in_r²SCAN_eV": -1.81, "final-state_part_in_r²SCAN_eV": -1.17}], "in_r²SCAN": {"bader_charge_without_and_with_the_hole_e": [-0.7, 0.04], "species'_gain_of_bader_electrons_with_the_hole": 0.25, "correction_for_the_hole's_images_already_included_eV": 2.71}}, {"line": "Cl 2p3/2", "atom": "Cl3", "which_is": "Cl in Cl2Hf, bonded to Hf", "atoms_like_it_with_itself": 1, "bond_lengths_ang": {"Hf": [2.42]}, "hydrogen_bonds": ["accepted from O, 2.57 Å from the H"], "height_over_the_clean_face's_outermost_heavy_atom_ang": 0.8, "binding_energy_eV": {"r²SCAN": 203.01, "HSE06": 203.04, "PBEsol": 203.04}, "shifts": [{"from": "free HfCl4's Cl bonded to Hf", "eV": {"r²SCAN": -3.12, "HSE06": -3.11, "PBEsol": -3.1}, "initial-state_part_in_r²SCAN_eV": -2.1, "final-state_part_in_r²SCAN_eV": -1.02}], "in_r²SCAN": {"bader_charge_without_and_with_the_hole_e": [-0.69, 0.07], "species'_gain_of_bader_electrons_with_the_hole": 0.25, "correction_for_the_hole's_images_already_included_eV": 2.91}}, {"line": "O 1s", "atom": "O4", "which_is": "surface O bonded to H and Hf, and to Hf of the species", "atoms_like_it_with_itself": 1, "bond_lengths_ang": {"H": [0.97], "Hf": [2.29], "species Hf": [2.07]}, "hydrogen_bonds": ["donated to O, 2.02 Å from the H"], "height_over_the_clean_face's_outermost_heavy_atom_ang": -2.7, "binding_energy_eV": {"r²SCAN": 535.58, "HSE06": 535.56, "PBEsol": 535.57}, "shifts": [{"from": "the substrate's own line", "eV": {"r²SCAN": 1.23, "HSE06": 1.21, "PBEsol": 1.06}, "initial-state_part_in_r²SCAN_eV": 0.42, "final-state_part_in_r²SCAN_eV": 0.81}], "in_r²SCAN": {"bader_charge_without_and_with_the_hole_e": [-1.3, -0.86], "correction_for_the_hole's_images_already_included_eV": 2.52}}, {"line": "O 1s", "atom": "O5", "which_is": "surface O bonded to H and Hf, and to Hf of the species", "atoms_like_it_with_itself": 1, "bond_lengths_ang": {"H": [0.97], "Hf": [2.13], "species Hf": [2.12]}, "hydrogen_bonds": ["donated to O, 2.18 Å from the H"], "height_over_the_clean_face's_outermost_heavy_atom_ang": -1.4, "binding_energy_eV": {"r²SCAN": 536.19, "HSE06": 536.2, "PBEsol": 536.19}, "shifts": [{"from": "the substrate's own line", "eV": {"r²SCAN": 1.84, "HSE06": 1.85, "PBEsol": 1.68}, "initial-state_part_in_r²SCAN_eV": 0.88, "final-state_part_in_r²SCAN_eV": 0.96}], "in_r²SCAN": {"bader_charge_without_and_with_the_hole_e": [-1.33, -0.85], "correction_for_the_hole's_images_already_included_eV": 2.59}}, {"line": "Hf 4f7/2", "atom": "Hf6", "which_is": "surface Hf bonded to 6 O, and to Cl of the species", "atoms_like_it_with_itself": 1, "bond_lengths_ang": {"O": [2.02, 2.04, 2.09, 2.2, 2.26, 2.29], "species Cl": [2.71]}, "height_over_the_clean_face's_outermost_heavy_atom_ang": -3.1, "binding_energy_eV": {"r²SCAN": 20.95, "HSE06": 20.94, "PBEsol": 20.57}, "shifts": [{"from": "the substrate's own line", "eV": {"r²SCAN": 0.42, "HSE06": 0.44, "PBEsol": 0.38}, "initial-state_part_in_r²SCAN_eV": 0.37, "final-state_part_in_r²SCAN_eV": 0.05}], "in_r²SCAN": {"bader_charge_without_and_with_the_hole_e": [2.64, 2.77], "correction_for_the_hole's_images_already_included_eV": 2.44}}, {"line": "O 1s", "atom": "O7", "which_is": "surface O bonded to 2 Hf, and to Hf of the species", "atoms_like_it_with_itself": 1, "bond_lengths_ang": {"Hf": [2.01, 2.04], "species Hf": [2.24]}, "height_over_the_clean_face's_outermost_heavy_atom_ang": -2.0, "binding_energy_eV": {"r²SCAN": 534.49, "HSE06": 534.49, "PBEsol": 534.61}, "shifts": [{"from": "the substrate's own line", "eV": {"r²SCAN": 0.14, "HSE06": 0.14, "PBEsol": 0.1}, "initial-state_part_in_r²SCAN_eV": -0.02, "final-state_part_in_r²SCAN_eV": 0.16}], "in_r²SCAN": {"bader_charge_without_and_with_the_hole_e": [-1.29, -0.78], "correction_for_the_hole's_images_already_included_eV": 2.57}}, {"line": "O 1s", "atom": "O8", "which_is": "surface O bonded to Hf, and to Hf of the species", "atoms_like_it_with_itself": 1, "bond_lengths_ang": {"Hf": [1.96], "species Hf": [1.94]}, "height_over_the_clean_face's_outermost_heavy_atom_ang": -0.3, "binding_energy_eV": {"r²SCAN": 534.13, "HSE06": 534.12, "PBEsol": 534.27}, "shifts": [{"from": "the substrate's own line", "eV": {"r²SCAN": -0.22, "HSE06": -0.23, "PBEsol": -0.24}, "initial-state_part_in_r²SCAN_eV": -0.39, "final-state_part_in_r²SCAN_eV": 0.17}], "in_r²SCAN": {"bader_charge_without_and_with_the_hole_e": [-1.19, -0.71], "correction_for_the_hole's_images_already_included_eV": 2.69}}], "agreement_of_the_functionals": {"shifts_whose_sign_they_agree_on": 9, "shifts_whose_sign_they_disagree_on": 0, "their_mean_span": "0.06 eV, or 4% of the shifts' mean size"}, "clean_face's_top_atoms'_binding_energies_in_r²SCAN_eV": ["O bonded to H and 2 Hf, 2.6 Å deep: 535.39", "O bonded to H and 2 Hf, 1.3 Å deep: 536.52", "Hf bonded to 6 O, 3.3 Å deep: 20.79", "O bonded to H and Hf, 1.5 Å deep: 535.20", "Hf bonded to 7 O, 3.3 Å deep: 20.74", "O bonded to 3 Hf, 3.4 Å deep: 534.43", "O bonded to 4 Hf, 3.5 Å deep: 533.94", "O bonded to 4 Hf, 3.2 Å deep: 534.44"], "structure": {"about": "In Å, with z along the outward normal. The atoms with lines are numbered, and the rest of the species and the slab's nearest atoms follow.", "cell_ang": [[11.045, 0.0, 0.0], [-0.301, 10.819, 0.0], [0.0, 0.0, 24.0]], "atoms": ["Hf1 0.00 0.00 0.00", "Cl2 2.52 0.43 0.26", "Cl3 -0.21 1.79 1.61", "O4 0.48 0.78 -1.86", "O5 -1.98 0.45 -0.59", "Hf6 2.33 -0.51 -2.27", "O7 1.01 -1.62 -1.18", "O8 -0.86 -1.65 0.58", "H -2.23 1.37 -0.40", "H -0.22 0.82 -2.53", "Hf -0.59 -2.82 -0.97", "O 1.76 -0.31 -4.19", "O 4.40 -0.33 -2.07", "Hf -3.11 -0.33 -2.21", "O 3.22 -2.45 -2.82", "O 2.92 1.60 -2.80", "H 1.20 2.94 -0.21", "O -4.10 1.50 -1.81", "H -3.06 -3.20 0.21", "O -2.03 0.93 -3.41", "O -2.57 -3.74 -0.41", "O -1.74 -1.85 -2.32", "O -2.01 3.47 -0.93", "O 0.69 -2.91 -3.93", "O 0.18 -4.58 -0.04", "O 1.27 3.68 -0.84", "Hf 2.37 1.53 -4.89", "Hf 5.19 -2.00 -3.03", "H -2.64 3.70 -0.23", "H 0.78 -4.59 0.71", "O -0.88 3.61 -3.10", "Hf 5.10 1.43 -2.89"]}, "run_times": ["the ground state of a slab in VASP, in PBEsol and then r²SCAN and then HSE06, with its answer to a field (106 atoms): 2,441 s on 16 vCPUs (AMD EPYC).", "a core hole of a slab in VASP, in PBEsol and then r²SCAN and then HSE06, 8 runs (106 atoms): 1,239 to 2,325 s each on 16 vCPUs (AMD EPYC, Intel Xeon)."]}